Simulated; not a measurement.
{"formula": "Ni9Ga2As", "space_group": "P4/mmm", "property": "relaxed structure and formation energy", "method": {"name": "r²SCAN", "program": "dft", "known_error": "On magnetic metals in our tests, it missed measured formation enthalpies by 0.08 eV per atom and volumes by 2% on average. Its competing phases and elements may have used any of our builds. Put on one zero, their energies agreed within 0.13 meV per atom in nine of ten, but about one magnetic run in fifty ended in another state."}, "notes": ["A learned potential took the relaxation's first steps, and DFT finished it. No distortion of lower symmetry was looked for, except any that an order of spins or orbitals brings, so the crystal may be unstable against one.", "The hull is built from a list of measured and predicted phases of these elements, in the same method. Most of those were relaxed by a learned potential and then loosely by DFT, which in a few left the potential's cell as it was.", "In our tests the cohesive energies of 22 transition metals missed by 0.4 eV per atom on average, and a compound carries its elements' errors in proportion.", "The states at the Fermi level are averaged over about 0.1 eV.", "A label such as Ni1 counts that element's sites, in the structure's order.", "Our list of phases has no other structure of this formula, so none was compared."], "caution": "Some of these results are doubtful; see the notes after them.", "values": {"formation_energy_eV_per_atom": -0.245, "energy_above_hull_meV_per_atom": 14, "cohesive_energy_eV_per_atom": 4.45, "band_gap_eV": 0.0, "states_at_fermi_level_per_eV_per_atom": 0.48, "unenhanced_sommerfeld_coefficient_mJ_per_K2_per_mol_of_atoms": 1.12, "density_g_per_cm3": 9.27, "volume_Å3_per_atom": 11.09, "magnetic_order": "antiferromagnetic", "kind_of_order_is_decided_in_this_method": false, "net_moment_μB_per_formula_unit": 0.0, "dimensions_of_bonding": 3, "is_polar": false, "nearest_neighbours_Å": {"Ni–Ga": 2.49, "Ni–As": 2.5, "Ni–Ni": 2.5}, "neighbours": {"Ni1": "4 As at 2.50 Å and 8 Ni at 2.50 Å", "Ni2": "4 Ga at 2.49 Å and 8 Ni (4 at 2.50 and 4 at 2.51 Å) [cuboctahedron]", "Ni3": "4 Ga at 2.50 Å and 8 Ni (4 at 2.50 and 4 at 2.51 Å) [cuboctahedron]", "Ni4": "8 Ni at 2.50 Å, 2 As at 2.50 Å and 2 Ga at 2.52 Å", "Ga": "12 Ni (4 at 2.49, 4 at 2.50 and 4 at 2.52 Å) [cuboctahedron]", "As": "12 Ni at 2.50 Å [AsNi₁₂ cuboctahedron]"}, "shortest_distances_of_other_pairs_Å": {"Ga–Ga": 3.51}, "lowest_mixture_of_other_formulas": [{"formula": "Ni5GaAs", "space_group": "P4/mmm", "share_of_atoms": 0.583, "formation_energy_eV_per_atom": -0.284, "structure_is_by_analogy": true}, {"formula": "Ni3Ga", "space_group": "Pm-3m", "share_of_atoms": 0.333, "formation_energy_eV_per_atom": -0.278, "structure_is_from": "the Materials Project"}, {"formula": "Ni", "share_of_atoms": 0.083}], "energy_above_that_mixture_meV_per_atom": 14}, "structure": {"cell": {"a": 3.535, "c": 10.65}, "sites": [["Ni", "1a", 0, 0, 0], ["Ni", "2e", 0, 0.5, 0.5], ["Ni", "2g", 0, 0, 0.3326], ["Ni", "4i", 0, 0.5, 0.1665], ["Ga", "2h", 0.5, 0.5, 0.3354], ["As", "1c", 0.5, 0.5, 0]], "relaxed_in": "r²SCAN", "before_relaxation": {"source": "a calculated one from the Alexandria database", "space_group": "P4/mmm", "cell": {"a": 3.577, "c": 10.786}, "sites": [["Ni", "1a", 0, 0, 0], ["Ni", "2e", 0, 0.5, 0.5], ["Ni", "2g", 0, 0, 0.332], ["Ni", "4i", 0, 0.5, 0.1657], ["Ga", "2h", 0.5, 0.5, 0.3357], ["As", "1c", 0.5, 0.5, 0]]}}, "notes_on_the_results": {"notes": ["Through its 4 As, Ni1 shares edges with 12 Ni, and corners with 20 Ni (Ni–As–Ni 120 to 180°). Through its 2 As, Ni4 shares edges with 3 Ni, and corners with 16 Ni (Ni–As–Ni 60 to 180°). That count leaves out Ga.", "The formation energy is relative to ferromagnetic fcc Ni, α-Ga and black As (not its usual form).", "The relaxed crystal is itself among the listed phases, one from Alexandria.", "The magnetic order is undecided, since the lowest states are too close to rank with confidence. DFT often gives a metal weak moments that the real one lacks, so this one's may not be real."]}, "run_times": {"relaxation_and_ground_state": ["The learned potential PET-OMat, first guess at the structure, which DFT may not use (12 atoms): 9 s on 4 vCPUs (AMD EPYC).", "r²SCAN single point, 7 runs (12 atoms): from 12 s (256 k-points, light settings) to 29 s (256 k-points, spin-polarised, light settings) on 4 vCPUs (AMD EPYC), summing to 2.5 min.", "r²SCAN single point, 10 runs (spin-polarised): from 14 s to 48 s (both of those: 24 atoms, 128 k-points, light settings) on 16 vCPUs (AMD EPYC), summing to 4.2 min.", "r²SCAN relaxation (12 atoms, 288 k-points, spin-polarised, 6 steps): 17 s on 16 vCPUs (AMD EPYC).", "r²SCAN single point, 2 runs (12 atoms, 256 k-points, spin-polarised, light settings): 2.7 to 2.8 min each on 4 vCPUs (AMD EPYC).", "r²SCAN single point, 7 runs (24 atoms, 128 k-points, spin-polarised, light settings): 2.8 to 4.1 min each on 16 vCPUs (AMD EPYC), summing to 23 min.", "r²SCAN single point with band energies (24 atoms, 392 k-points, bands at 100 k-points, spin-polarised): 82 s on 16 vCPUs (AMD EPYC).", "Together these used 8.3 vCPU-hours."]}}